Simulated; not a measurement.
{"formula": "Ca2RhIr3", "space_group": "R-3m", "property": "magnetic ground state among collinear orders", "method": {"name": "r²SCAN", "program": "dft", "known_error": "On metals with no moment on V to Ni or in an f shell in our tests, it told rightly whether a magnet has a net moment or is an antiferromagnet in 4 of 7, gave moments to 7 of 18 that have no magnetic order, and made weak magnets' moments several times too large. Its competing phases and elements may have used any of our builds. Put on one zero, their energies agreed within 0.13 meV per atom in nine of ten, but about one magnetic run in fifty ended in another state."}, "notes": ["The moments are spins alone, and a site's is that within a sphere whose radius is about 0.4 of its atom's shortest bond.", "The values with spin–orbit coupling rest on a further run, with no atom moved and the spins started along c. All the others leave it out."], "caution": "Some of these results are doubtful; see the notes after them.", "values": {"magnetic_order": "antiferromagnetic", "kind_of_order_is_decided_in_this_method": false, "net_moment_μB_per_formula_unit": 0.0, "site_moments_μB": {"Ir": [0.19, -0.19]}, "with_spin_orbit": {"sizes_of_spin_moments_μB": {"Ir": 0.0}}, "without_it_on_the_same_k_points": {"sizes_of_spin_moments_μB": {"Ir": 0.19}}, "list_of_orders": [{"order": "the ground state's order (spins opposed in all of the Ir–Ir pairs at 4.66 Å)", "energy_meV_per_magnetic_atom": -1.2}, {"order": "parallel spins", "energy_meV_per_magnetic_atom": 0}, {"order": "no moments", "energy_meV_per_magnetic_atom": 0.6}]}, "structure": {"cell": {"a": 5.279, "c": 13.226}, "sites": [["Ca", "6c", 0, 0, 0.3759], ["Rh", "3a", 0, 0, 0], ["Ir", "9d", 0.5, 0, 0.5]], "relaxed_in": "r²SCAN", "starting_structure": "a calculated one from the Alexandria database"}, "ground_state": {"method": "r²SCAN", "program": "dft", "energy_above_hull_meV_per_atom": 8}, "notes_on_the_results": {"notes": ["By their coarse meshes of k-points, the list's energies can be several meV off.", "The magnetic order is undecided, since the lowest states are too close to rank with confidence. One of them has a net moment of 0.5 μB per formula unit, and the values are for another. Spins are parallel out to 4.57 Å, and opposed in all of the Ir–Ir pairs at 4.66 Å and in none at 5.28 Å. The spins form alternating (001) layers, 4.4 Å apart. DFT often gives a metal weak moments that the real one lacks, so this one's may not be real.", "This is the lowest state found from seven collinear starts. The list's distances and energies, per Ir, are from rougher runs with fewer k-points, on the structure relaxed from parallel spins. With the two compared states relaxed and with the full k-points, this state lies 1.6 meV per Ir below parallel spins.", "Spin–orbit coupling takes the ground state's density of states at the Fermi level from 0.72 to 0.88 per eV per atom. So large a change may come from a sharp peak, and is then unreliable.", "The moments vanish in a run with spin–orbit coupling, so the magnetic order that is given may exist only without it."]}}